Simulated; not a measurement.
{"formula": "Ca3CrN3", "space_group": "Cmcm", "property": "dielectric response", "method": {"name": "r²SCAN finite displacements for the vibrations and the Born charges, by forces and Berry phases, and HSE06 perturbation theory for the electronic permittivity, at 0 K, in its magnetic order", "program": "dft", "known_error": "In our tests of this method on magnetic insulators in which HSE06 gave a value, most of them with a U, the electronic permittivity was typically 5% from the measured one (12 crystals, whose mean errors reached 10%), and the static one typically 7% (15, many measured at room temperature, whose mean errors reached 21%)."}, "notes": ["Perturbation theory here doesn't take r²SCAN with spin, so the electronic permittivity is HSE06's, on the same structure.", "The indices and the reflectance, at normal incidence, hold well below the gap and above the vibrations, and the polarisability is by Clausius and Mossotti's relation. A single permittivity is a mean over directions, and the single index and the reflectance follow from the mean electronic permittivity. The principal indices are listed lowest first, and the birefringence is their spread.", "Tensors have x along a and y in the plane of a and b, and a Born tensor is that of the atom at its site's listed position, with a row for each direction of the field. An element's sites are numbered in the structure's order.", "The listed frequencies are harmonic, at Γ and transverse, with each degenerate set given once. Stability away from Γ wasn't calculated.", "The remaining notes are on the crystal's structure and ground state.", "r²SCAN can choose the wrong magnetic order, or give one to a crystal that really has none."], "caution": "Some of these results are doubtful; see the notes after them.", "values": {"static_permittivity": 19.2, "electronic_permittivity": 6.52, "ionic_permittivity": 12.6, "refractive_index": 2.55, "principal_refractive_indices": [2.397, 2.538, 2.716], "birefringence": 0.32, "reflectance_below_the_gap": 0.191, "electronic_polarisability_Å3_per_formula_unit": 16.7, "static_permittivity_tensor": [[26.0, 0, 0], [0, 14.9, 0], [0, 0, 16.6]], "electronic_permittivity_tensor": [[6.44, 0, 0], [0, 5.74, 0], [0, 0, 7.38]], "born_charges_e": [{"site": "Ca1", "mean": 2.77, "tensor": [[3.2, 0, 0], [0, 2.48, 0], [0, 0, 2.62]]}, {"site": "Ca2", "mean": 2.35, "tensor": [[2.2, -0.84, 0], [-0.11, 2.22, 0], [0, 0, 2.64]]}, {"site": "Cr", "mean": 0.59, "tensor": [[5.26, 0, 0], [0, 0.96, 0], [0, 0, -4.45]]}, {"site": "N1", "mean": -2.8, "tensor": [[-3.58, 0, 0], [0, -3.58, 0], [0, 0, -1.24]]}, {"site": "N2", "mean": -2.63, "tensor": [[-4.63, 0.79, 0], [1.5, -2.15, 0], [0, 0, -1.1]]}], "infrared_active_frequencies_cm-1": [148, 189, 203, 207, 219, 227, 278, 287, 305, 307, 333, 348, 431, 642, 722, 782], "permittivity_that_each_adds": [0.78, 0.15, 0.11, 3.5, 2.17, 2.46, 0.03, 0.28, 0.14, 0.23, 0.31, 0.01, 1.33, 0.38, 0.65, 0.1], "other_optical_frequencies_cm-1": [91, 168, 172, 177, 180, 201, 202, 209, 213, 218, 241, 278, 307, 308, 311, 318, 322, 375, 380, 457, 659, 668, 780], "highest_polar_longitudinal_frequency_cm-1": 870}, "structure": {"cell": {"a": 8.437, "b": 10.201, "c": 5.018}, "sites": [["Ca", "4c", 0, 0.1078, 0.25], ["Ca", "8g", 0.2157, 0.3828, 0.25], ["Cr", "4c", 0, 0.6951, 0.25], ["N", "4c", 0, 0.8751, 0.25], ["N", "8g", 0.1914, 0.628, 0.25]], "relaxed_in": "r²SCAN", "starting_structure": "a measured one from the Crystallography Open Database"}, "ground_state": {"method": "r²SCAN", "program": "dft", "energy_above_hull_meV_per_atom": 0, "magnetic_order": "antiferromagnetic"}, "notes_on_the_results": {"notes": ["Of the 12.6 that the ions add to the mean permittivity, 3.50 comes from the vibration at 207 cm⁻¹ (kinetic energy 65% Ca and 30% N), 2.46 from that at 227 cm⁻¹ (64% Cr and 35% Ca) and 2.17 from that at 219 cm⁻¹ (52% Ca, 28% Cr and 20% N). The lowest vibration that adds 0.1 or more is at 148 cm⁻¹ (86% Ca), and adds 0.78. The polar vibrations' mean frequency, weighted by what each adds and taken over inverse squares, is 231 cm⁻¹.", "The lowest optical vibration's kinetic energy is 82% Ca and 11% N, and the highest one's 93% N.", "Where the gap without exact exchange is narrow or closed, as it is here, HSE06's electronic permittivity can be far off.", "Whether it has a gap depends on its magnetic state, since it is a metal in at least one other that was tried.", "The structure's symmetry forbids piezoelectricity.", "For comparison, the crystal was relaxed again and calculated wholly in PBEsol, with a U of 2.8 eV on Cr. Its volume there is 2.2% smaller. That gives a mean electronic permittivity of 8.39 and a static one of 21.2, with the lowest vibration at 92 cm⁻¹. That relaxation, and any run in PBEsol with phonons or Berry phases, count in this record's times, but not in its values.", "The remaining notes are on the crystal's structure and ground state.", "An estimate puts this formula's other structure higher. It rests on a stored DFT result in the DFT code's r²SCAN+rVV10, shifted by a fit to the scale of the DFT code's r²SCAN. Only the shift depends on a structure that a learned potential relaxed.", "Without a U, the gap in r²SCAN of a compound with moments on an open d shell can be several times too narrow."]}, "run_times": {"this_property": ["r²SCAN finite-difference Γ-point phonons with their ground state (14 atoms, 192 k-points, spin-polarised): 17 min on 16 vCPUs (AMD EPYC).", "r²SCAN single point with Berry-phase polarisation, 18 runs (14 atoms, 288 k-points, spin-polarised): 57 s to 2.4 min each on 16 vCPUs, summing to 29 min.", "HSE06 single point (14 atoms, 48 k-points, spin-polarised): 49 s on 16 vCPUs (AMD EPYC).", "HSE06 DFPT permittivity and Born charges with their ground state (14 atoms, 48 k-points, 288-point k-mesh for the field's response in a reduced basis, 12-point k-mesh for the exact exchange in that response, spin-polarised): 47 min on 32 vCPUs (AMD EPYC).", "PBEsol+U single point, 6 runs (14 atoms, spin-polarised): from 8 s (24 k-points, light settings) to 41 s (192 k-points) on 4 vCPUs (AMD EPYC), summing to 2.2 min.", "PBEsol+U search for the lowest filling of the orbitals, 2 runs (14 atoms, 3×3×3 k-mesh, spin-polarised, light settings): 14 to 21 s each on 4 vCPUs (AMD EPYC).", "PBEsol+U relaxation (14 atoms, 90 k-points, spin-polarised, 6 steps): 14 s on 16 vCPUs (AMD EPYC).", "PBEsol+U single point with band energies (14 atoms, 192 k-points, bands at 97 k-points, spin-polarised): 30 s on 16 vCPUs (AMD EPYC).", "PBEsol+U single point with band energies (14 atoms, 192 k-points, bands at 4 k-points, spin-polarised): 36 s on 4 vCPUs (AMD EPYC).", "PBEsol+U DFPT Γ-point phonons, permittivity and Born charges with their ground state (14 atoms, 192 k-points, 768-point k-mesh for the field's response in a reduced basis, spin-polarised): 25 min on 16 vCPUs (Intel Xeon).", "Together these used 45 vCPU-hours."]}}